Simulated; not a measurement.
{"formula": "Y3SnSe2", "space_group": "Immm", "property": "plasma frequency and Fermi velocity", "method": {"name": "r²SCAN+rVV10", "program": "The DFT code and BoltzTraP2 26.3.1", "known_error": "In our tests on 28 metals, its plasma frequencies missed the measured ones by 13% in the median and were mostly too high, most of all in the magnets Fe and FeSn, at 1.7 and 2.6 times the measured."}, "notes": ["BoltzTraP2 interpolated the bands from 578 irreducible k-points. The sums over the Fermi surface are at 300 K, without spin–orbit coupling. The plasma frequency is Drude's, unscreened. All electrons are taken to have one mean free path λ, which isn't calculated. Correlations that make electrons heavier are left out."], "structure": {"cell": {"a": 4.195, "b": 5.914, "c": 12.518}, "sites": [["Y", "2a", 0, 0, 0], ["Y", "4i", 0, 0, 0.33], ["Sn", "2d", 0.5, 0, 0.5], ["Se", "4j", 0.5, 0, 0.1659]], "relaxed_in": "r²SCAN+rVV10", "starting_structure": "a calculated one from the Alexandria database"}, "values": {"plasma_frequency_eV": 3.8, "rms_fermi_velocity_1e5_m_per_s": 7.1, "resistivity_times_mean_free_path_1e-16_ohm_m2": 24.5, "lowest_plasma_frequency_eV": 3.62, "highest_plasma_frequency_eV": 4.09, "resistivity_times_mean_free_path_along_best_axis_1e-16_ohm_m2": 22.4, "resistivity_times_mean_free_path_along_worst_axis_1e-16_ohm_m2": 26.5}, "ground_state": {"method": "r²SCAN+rVV10", "program": "dft", "energy_above_hull_meV_per_atom": 0, "magnetic_order": "none"}, "notes_on_the_results": {"notes": ["The plasma frequency is 4.09 eV along b, 3.69 along c and 3.62 along a, with a root mean square of 3.80. On their own k-mesh, these sums have 0.28 states per eV and atom at the Fermi level.", "The resistivity times λ is 22.4 × 10⁻¹⁶ Ω m² along b, 25.1 along c and 26.5 along a, with a harmonic mean of 24.5."]}, "run_times": {"this_property": ["r²SCAN+rVV10 single point with band energies (6 atoms, 320 k-points, bands at 93 k-points): 15 s on 4 vCPUs (AMD EPYC).", "r²SCAN+rVV10 single point with band energies, 4 runs (6 atoms, 320 k-points): from 9 s (bands at 249 k-points) to 13 s (bands at 320 k-points) on 16 vCPUs (AMD EPYC), summing to 42 s.", "BoltzTraP2, band interpolation and Boltzmann transport, 3 runs (6 atoms, 4 bands): from 6 s (93 irreducible k-points) to 7 s (578 irreducible k-points) on 4 vCPUs (AMD EPYC), summing to 19 s.", "Together these used 13 vCPU-minutes."]}}